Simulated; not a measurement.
{"material": "amorphous Nb₀.₈Mg₀.₂O₁.₈₉N₀.₂₁ on 4H-SiC", "family": "amorphous insulators on GaN and silicon carbide", "design": {"channel": "4H-SiC", "host": "Nb", "guest": "Mg", "share": 0.2, "nitrogen": 0.1}, "what": "one cell of amorphous Nb₀.₈Mg₀.₂O₁.₈₉N₀.₂₁", "formula": "Mg7Nb27N7O64", "method": "Quenched from the melt with the learned potential PET-MAD, which also gave the vibrations, and relaxed with its cell in r²SCAN (our DFT code). The gap with vibrations is from one snapshot, so its difference from the gap at rest is noisy. A gap is at Γ. It passes over one filled level for every 20 anions, and up to as many empty ones that are spread over fewer than ten atoms. The optical permittivity is from r²SCAN in VASP.", "check_against_measurements": {"summary": "Barriers for holes were compared with 18 photoemission values from three groups, mostly of simple oxides on GaN. A change of insulator within one group's values was 0.63 eV off, against 1.03 eV for predicting no change, but among the metal oxides alone it was hardly better than predicting no change. Barriers for electrons failed the same check (1.6 eV off, no better than no change), and oxynitrides, the interface's own dipole and the other properties are unchecked.", "properties": {"barrier for holes": {"bar": "missed, with an error in a change of 0.63 eV, where 0.5 was allowed and predicting no change gives 1.03", "least_change_taken_as_resolved": "0.65 eV"}}, "failed": {"barrier for electrons": "an error in a change of 1.63 eV, against a bar of 0.50 and 1.60 for predicting no change"}}, "known_limit": "Against 12 measured cases on GaN and SiC, ten of this method's conduction edges were within about 0.8 eV, as often high as low. MgO's was about 3 eV too low, and that of an oxide of Al and Ti 1.5 eV too high. So a change in the barrier for electrons between insulators was no better than predicting none.", "caveats": ["By our own rule, a cell is partly crystallised if its cations' strongest Bragg peak is over half a perfect crystal's. Glassy ones have 0.15 to 0.4 of it, and some lie between.", "The hybrid's gaps of these glasses can miss those of real films by about 2 eV either way. Silica's is 9.9 eV against a measured 8.9 (Afanas'ev and Stesmans, 2000), and MgO's barriers on GaN are 2.3 eV for holes and 0.1 for electrons, against a measured 1.2 and 2.8 (Supardan and colleagues, 2019)."], "quench_ps": 13.8, "partly_crystallised": false, "gap_ev": {"r2scan": 3.033, "hse06": 3.914, "dielectric_dependent_pbe0": 4.958, "dielectric_dependent_pbe0_with_vibrations": 4.91}, "cations": {"Mg": {"anions_around": 4.571, "median_bond_angstrom": 2.011}, "Nb": {"anions_around": 5.0, "median_bond_angstrom": 1.928}}, "largest_force_left_ev_angstrom": 0.03, "structure_from_learned_potential": {"lattice_angstrom": [[12.335, 0.0, 0.0], [0.0, 12.335, 0.0], [0.0, 0.0, 12.335]], "sites_fractional": [["O", 0.5218, 0.7396, 0.4768], ["Mg", 0.6248, 0.3766, 0.2913], ["Nb", 0.4472, 0.4456, 0.1057], ["O", 0.1644, 0.7456, 0.7263], ["Nb", 0.6088, 0.6621, 0.8466], ["Nb", 0.6904, 0.4679, 0.0184], ["O", 0.9016, 0.8112, 0.5842], ["O", 0.5496, 0.8792, 0.265], ["O", 0.8029, 0.5079, 0.8427], ["N", 0.1963, 0.3819, 0.9942], ["O", 0.658, 0.5974, 0.7051], ["O", 0.0565, 0.9719, 0.2092], ["O", 0.7535, 0.9189, 0.8117], ["Nb", 0.4538, 0.8704, 0.7936], ["O", 0.9017, 0.3777, 0.6721], ["Nb", 0.7706, 0.4807, 0.7008], ["Mg", 0.2029, 0.8919, 0.7707], ["Nb", 0.1291, 0.5269, 0.9722], ["Mg", 0.8572, 0.6423, 0.9203], ["Nb", 0.0, 0.7572, 0.6857], ["O", 0.4853, 0.3041, 0.2191], ["O", 0.2647, 0.2307, 0.1402], ["O", 0.7723, 0.3131, 0.2674], ["O", 0.7945, 0.058, 0.9773], ["N", 0.5927, 0.4657, 0.1435], ["Nb", 0.6566, 0.0174, 0.7334], ["Nb", 0.2147, 0.2088, 0.4737], ["O", 0.4355, 0.3426, 0.993], ["O", 0.4559, 0.9734, 0.4612], ["O", 0.9373, 0.3765, 0.1292], ["O", 0.4788, 0.2805, 0.608], ["O", 0.9292, 0.7217, 0.8045], ["O", 0.0956, 0.3261, 0.2714], ["O", 0.6776, 0.0732, 0.2681], ["O", 0.9835, 0.5578, 0.9736], ["Nb", 0.3452, 0.681, 0.9307], ["O", 0.2958, 0.3441, 0.4951], ["Nb", 0.5903, 0.0017, 0.178], ["Nb", 0.3845, 0.1927, 0.2248], ["O", 0.6214, 0.1107, 0.5946], ["O", 0.3938, 0.5758, 0.043], ["O", 0.6937, 0.498, 0.3847], ["N", 0.644, 0.1463, 0.8149], ["Nb", 0.8427, 0.8488, 0.426], ["Nb", 0.5537, 0.8718, 0.4206], ["O", 0.797, 0.0164, 0.6489], ["O", 0.272, 0.1261, 0.5765], ["O", 0.2869, 0.1757, 0.889], ["O", 0.5331, 0.947, 0.6687], ["Nb", 0.3772, 0.3996, 0.6104], ["O", 0.3185, 0.437, 0.2056], ["O", 0.9102, 0.5055, 0.2843], ["O", 0.8256, 0.5526, 0.5751], ["O", 0.1986, 0.6612, 0.9869], ["O", 0.3377, 0.9436, 0.7169], ["Nb", 0.6251, 0.2532, 0.5648], ["O", 0.0476, 0.9168, 0.7072], ["Nb", 0.1881, 0.3729, 0.1626], ["Nb", 0.6895, 0.1673, 0.9578], ["O", 0.3135, 0.828, 0.8828], ["O", 0.9197, 0.1715, 0.3064], ["O", 0.8769, 0.9046, 0.2873], ["Nb", 0.766, 0.8992, 0.9627], ["O", 0.1283, 0.5013, 0.816], ["N", 0.7072, 0.8946, 0.4547], ["N", 0.9519, 0.977, 0.4675], ["O", 0.9121, 0.3889, 0.4377], ["O", 0.3314, 0.3715, 0.7607], ["O", 0.9771, 0.1465, 0.6371], ["O", 0.1283, 0.1036, 0.3863], ["Mg", 0.5404, 0.6458, 0.5983], ["Nb", 0.935, 0.5584, 0.1363], ["Nb", 0.0041, 0.0412, 0.3273], ["O", 0.5527, 0.9508, 0.8674], ["O", 0.4925, 0.7414, 0.9251], ["O", 0.5113, 0.7395, 0.728], ["O", 0.6814, 0.3645, 0.6656], ["O", 0.9693, 0.6961, 0.167], ["N", 0.5892, 0.5331, 0.9205], ["O", 0.7225, 0.3168, 0.9846], ["O", 0.8937, 0.8515, 0.0134], ["O", 0.3282, 0.1856, 0.3599], ["O", 0.5892, 0.1182, 0.0559], ["Nb", 0.9217, 0.3356, 0.2687], ["Mg", 0.9596, 0.8532, 0.1593], ["Mg", 0.4006, 0.0261, 0.5966], ["Nb", 0.9323, 0.2862, 0.5612], ["O", 0.2605, 0.5245, 0.6049], ["O", 0.6655, 0.9078, 0.0786], ["O", 0.7232, 0.7353, 0.9137], ["O", 0.4742, 0.5036, 0.5823], ["N", 0.7968, 0.5668, 0.0701], ["O", 0.8388, 0.6906, 0.3976], ["Nb", 0.9411, 0.0033, 0.6194], ["Mg", 0.7528, 0.18, 0.3611], ["O", 0.1081, 0.5096, 0.1338], ["O", 0.0844, 0.279, 0.5203], ["Nb", 0.3095, 0.312, 0.9015], ["O", 0.0457, 0.617, 0.6306], ["Nb", 0.1794, 0.5903, 0.705], ["Nb", 0.8264, 0.5394, 0.4209], ["O", 0.3234, 0.6073, 0.8074], ["O", 0.7988, 0.2228, 0.5178], ["O", 0.6152, 0.2685, 0.4168], ["O", 0.4418, 0.0573, 0.1935]]}, "structure_after_r2scan": {"lattice_angstrom": [[12.437, 0.08, -0.408], [0.08, 12.107, -0.346], [-0.408, -0.346, 12.442]], "sites_fractional": [["O", 0.5341, 0.7274, 0.4607], ["Mg", 0.6261, 0.381, 0.2907], ["Nb", 0.4368, 0.4426, 0.1097], ["O", 0.1648, 0.7486, 0.7391], ["Nb", 0.6105, 0.634, 0.8271], ["Nb", 0.6802, 0.4658, 0.03], ["O", 0.9052, 0.8307, 0.5926], ["O", 0.5478, 0.8819, 0.2646], ["O", 0.8094, 0.5378, 0.8252], ["N", 0.1908, 0.3857, 0.9913], ["O", 0.6492, 0.5781, 0.6841], ["O", 0.0268, 0.9734, 0.1931], ["O", 0.7457, 0.9209, 0.8069], ["Nb", 0.4655, 0.8589, 0.8049], ["O", 0.9174, 0.3899, 0.6649], ["Nb", 0.7872, 0.484, 0.689], ["Mg", 0.2154, 0.8983, 0.7846], ["Nb", 0.1201, 0.5342, 0.9736], ["Mg", 0.8592, 0.67, 0.9233], ["Nb", 0.0036, 0.7718, 0.6953], ["O", 0.4793, 0.3058, 0.2242], ["O", 0.2611, 0.2315, 0.1342], ["O", 0.7738, 0.316, 0.2637], ["O", 0.7881, 0.0511, 0.9877], ["N", 0.5825, 0.4679, 0.1475], ["Nb", 0.6745, 0.031, 0.7202], ["Nb", 0.219, 0.1873, 0.4617], ["O", 0.4266, 0.3365, 0.992], ["O", 0.4637, 0.96, 0.476], ["O", 0.9283, 0.376, 0.1268], ["O", 0.4802, 0.2813, 0.6048], ["O", 0.9385, 0.7402, 0.8104], ["O", 0.0948, 0.3287, 0.2609], ["O", 0.6719, 0.0793, 0.2758], ["O", 0.975, 0.5693, 0.9787], ["Nb", 0.3468, 0.679, 0.9325], ["O", 0.2924, 0.3323, 0.4911], ["Nb", 0.5885, 0.0003, 0.1797], ["Nb", 0.3809, 0.1909, 0.2204], ["O", 0.6363, 0.1108, 0.5841], ["O", 0.3936, 0.5735, 0.043], ["O", 0.7001, 0.5097, 0.3786], ["N", 0.6454, 0.144, 0.8212], ["Nb", 0.8468, 0.859, 0.4367], ["Nb", 0.5594, 0.865, 0.4177], ["O", 0.824, 0.0403, 0.671], ["O", 0.2792, 0.1121, 0.5692], ["O", 0.2736, 0.1703, 0.8818], ["O", 0.5418, 0.9534, 0.6959], ["Nb", 0.3637, 0.3958, 0.6121], ["O", 0.3127, 0.4439, 0.2075], ["O", 0.9122, 0.5104, 0.2837], ["O", 0.8268, 0.5661, 0.5731], ["O", 0.1993, 0.663, 0.9864], ["O", 0.348, 0.9337, 0.7263], ["Nb", 0.6197, 0.2579, 0.563], ["O", 0.0623, 0.9313, 0.7166], ["Nb", 0.1832, 0.3767, 0.1585], ["Nb", 0.687, 0.1646, 0.9698], ["O", 0.3271, 0.8307, 0.8948], ["O", 0.9239, 0.1746, 0.3047], ["O", 0.8735, 0.9108, 0.2971], ["Nb", 0.7383, 0.8945, 0.9551], ["O", 0.1142, 0.5052, 0.8173], ["N", 0.709, 0.8985, 0.4621], ["N", 0.9571, 0.9904, 0.4748], ["O", 0.9175, 0.3976, 0.4367], ["O", 0.3248, 0.3597, 0.758], ["O", 0.0045, 0.1666, 0.6487], ["O", 0.1358, 0.0762, 0.3748], ["Mg", 0.5338, 0.6398, 0.5834], ["Nb", 0.9294, 0.5609, 0.1367], ["Nb", 0.9953, 0.0361, 0.3219], ["O", 0.563, 0.9189, 0.9051], ["O", 0.4938, 0.7119, 0.909], ["O", 0.5119, 0.7314, 0.7194], ["O", 0.6989, 0.3568, 0.6606], ["O", 0.9636, 0.7001, 0.1782], ["N", 0.5973, 0.5096, 0.9075], ["O", 0.7259, 0.3147, 0.0025], ["O", 0.8636, 0.8278, 0.0074], ["O", 0.3295, 0.1747, 0.3522], ["O", 0.5897, 0.1182, 0.0609], ["Nb", 0.9227, 0.3399, 0.2649], ["Mg", 0.9262, 0.8523, 0.1563], ["Mg", 0.405, 0.012, 0.6096], ["Nb", 0.9484, 0.2875, 0.5539], ["O", 0.2361, 0.5073, 0.6101], ["O", 0.6736, 0.9061, 0.0927], ["O", 0.7095, 0.7316, 0.8952], ["O", 0.449, 0.5067, 0.584], ["N", 0.7888, 0.5714, 0.0703], ["O", 0.8536, 0.6999, 0.4022], ["Nb", 0.9605, 0.0219, 0.6268], ["Mg", 0.7596, 0.1894, 0.3598], ["O", 0.1016, 0.5136, 0.1327], ["O", 0.0887, 0.2641, 0.4967], ["Nb", 0.298, 0.3096, 0.8964], ["O", 0.0373, 0.626, 0.6313], ["Nb", 0.1676, 0.5875, 0.7104], ["Nb", 0.8339, 0.5472, 0.4202], ["O", 0.3141, 0.6003, 0.8082], ["O", 0.823, 0.2171, 0.5102], ["O", 0.626, 0.2816, 0.4191], ["O", 0.4378, 0.055, 0.1778]]}, "run_times": ["r²SCAN and HSE06 on the channel's crystal in our DFT code (8 atoms): 8 s on 16 vCPUs (Intel Xeon).", "melt, quench and vibrations of the glass with PET-MAD, 6 runs (105 atoms): 1,628 to 2,137 s each on 4 vCPUs (AMD EPYC).", "r²SCAN relaxation of the glass in our DFT code, 6 runs (105 atoms): 255 to 582 s each on 16 vCPUs (AMD EPYC, Intel Xeon).", "levels of the glass in our DFT code, once with HSE06 and twice with dielectric-dependent PBE0, 6 runs (105 atoms): 247 to 848 s each on 16 vCPUs (AMD EPYC, Intel Xeon).", "melt and quench of the insulator on the channel with PET-MAD, 10 runs (272 atoms): 800 to 2,025 s each on 16 vCPUs (AMD EPYC, Intel Xeon).", "r²SCAN relaxation of the stack in our DFT code, 10 runs (368 atoms): 185 to 612 s each on 16 vCPUs (AMD EPYC, Intel Xeon)."]}